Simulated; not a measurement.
{"formula": "LaY2In2", "space_group": "P4/mbm", "property": "plasma frequency and Fermi velocity", "method": {"name": "r²SCAN", "program": "The DFT code and BoltzTraP2 26.3.1", "known_error": "In our tests on 28 metals, its plasma frequencies missed the measured ones by 13% in the median and were mostly too high, most of all in the magnets Fe and FeSn, at 1.7 and 2.6 times the measured."}, "notes": ["BoltzTraP2 interpolated the bands from 273 irreducible k-points. The sums over the Fermi surface are at 300 K, without spin–orbit coupling. The plasma frequency is Drude's, unscreened. All electrons are taken to have one mean free path λ, which isn't calculated. Correlations that make electrons heavier are left out.", "These are the figures of the magnetic order that is given, and can change much with that order.", "The remaining notes are on the crystal's structure and ground state.", "r²SCAN can give a metal moments that are too large, or that the real one lacks, and can choose the wrong order."], "caution": "The crystal's structure or ground state is in some doubt; see the notes after the results.", "structure": {"cell": {"a": 8.876, "c": 3.795}, "sites": [["La", "2a", 0, 0, 0], ["Y", "4h", 0.1749, 0.6749, 0.5], ["In", "4g", 0.3775, 0.8775, 0]], "relaxed_in": "r²SCAN", "starting_structure": "a calculated one from the Alexandria database"}, "values": {"plasma_frequency_eV": 2.52, "rms_fermi_velocity_1e5_m_per_s": 2.97, "resistivity_times_mean_free_path_1e-16_ohm_m2": 24.6, "lowest_plasma_frequency_eV": 2.1, "highest_plasma_frequency_eV": 3.21, "resistivity_times_mean_free_path_along_best_axis_1e-16_ohm_m2": 16.3, "resistivity_times_mean_free_path_along_worst_axis_1e-16_ohm_m2": 33.1}, "ground_state": {"method": "r²SCAN", "program": "dft", "energy_above_hull_meV_per_atom": 90, "magnetic_order": "antiferromagnetic", "kind_of_order_is_decided_in_this_method": false}, "notes_on_the_results": {"notes": ["The plasma frequency is 2.10 eV in the ab plane and 3.21 along c, with a root mean square of 2.52. On their own k-mesh, these sums have 0.83 states per eV and atom at the Fermi level.", "The resistivity times λ is 33.1 × 10⁻¹⁶ Ω m² in the ab plane and 16.3 along c, with a harmonic mean of 24.6.", "The remaining notes are on the crystal's structure and ground state.", "The magnetic order is undecided, since the lowest states are too close to rank with confidence."]}, "run_times": {"this_property": ["r²SCAN single point with band energies, 5 runs (10 atoms, 288 k-points, spin-polarised): from 33 s (bands at 44 k-points) to 50 s (bands at 320 k-points) on 16 vCPUs (AMD EPYC), summing to 3.5 min.", "BoltzTraP2, band interpolation and Boltzmann transport, 3 runs (10 atoms, 20 bands): from 3 s (44 irreducible k-points) to 6 s (273 irreducible k-points) on 4 vCPUs (Intel Xeon), summing to 13 s.", "Together these used 57 vCPU-minutes."]}}